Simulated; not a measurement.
{"material": "amorphous SiO₂/largely crystalline HfO₂ with an oxide layer of 75% Y and 25% Ti", "family": "dipole layers between amorphous silica and largely crystalline hafnia", "design": {"dopant": "Ti", "codopant": "Y", "share": 75}, "added_cations_1e14_per_cm2": {"Ti": 1.81, "Y": 5.44}, "method": "Learned potentials made this structure. NEP89 quenched the two films, and PET-MAD relaxed them, and then, with every mass set to 25 u, melted the middle of the stack at 5000 K, held it at 3200 K for 4.5 ps, cooled it to 1400 K in 9 ps and then to 100 K, and relaxed it. r²SCAN at 500 eV (PAW, Γ point, dipole correction) then relaxed it for up to 12 steps, towards 0.12 eV/Å. Atoms tagged 0 stayed where the potentials put them, and those tagged 2 moved as one body. The undoped stacks' and crystalline oxides' values were calculated beforehand in the DFT code, with the same PAW files. A threshold shift is the vacuum step of a blank, which is the same stack with a layer of HfO₂, less this stack's.", "check_against_measurements": "This method missed its check: for six elements, differences between mean shifts were 0.32 V off, where 0.25 was allowed and predicting no change gives 0.44. That supports a large change's direction, and not its size. The other quantities are unchecked. Measured with Ti alone, in other stacks: about +0.25 V for 1 nm of its oxide (Maeng et al., Applied Physics Letters 96, 082905, 2010). Measured with Y alone, in other stacks: −0.14 V for 0.1 nm of its oxide, and −0.22 V for 0.7 nm (Zheng et al., IEEE Transactions on Electron Devices, 2022).", "limits": "There is no silicon channel, gate metal or fixed charge, and the layer was put at the interface by hand. The potentials have no explicit long-range electrostatics. PET-MAD's energies favour large dipoles more than r²SCAN's do, so it probably exaggerates differences between layers. The slab's free faces can set its gap. The melt's height is fixed by an assumed volume for each oxide, which the added thickness mostly repeats.", "note": "This is one small glass. Its step scatters from glass to glass by 0.6 to 1.2 V, depending on the layer, so only the mean of many is a prediction. A state's shares are as the DFT code divides it among the atoms, and another division would give other shares.", "zero_of_the_shifts": "The blank only adds HfO₂ to HfO₂, which should shift nothing, yet its vacuum step lies 0.26 ± 0.05 V from that of the stack with no layer, for an unknown cause. So the zero of these shifts is unsure by about that much, and those from the blank were mostly more negative than the measured ones. This layer's mean shift is negative from the blank and positive from the stack with no layer, so the calculation doesn't show which way it moves a threshold.", "threshold_shift_of_all_cells_V": {"mean": -0.217, "standard_error": 0.07, "cells": 128, "mean_from_the_stack_with_no_layer": 0.047}, "r2SCAN": {"vacuum_step_hafnia_less_silica_eV": -2.158, "slab_gap_eV": 3.335, "highest_filled_state_shares": {"O": 0.95, "Si": 0.03, "Hf": 0.0, "Y": 0.01, "Ti": 0.0}, "lowest_empty_state_shares": {"O": 0.2, "Si": 0.0, "Hf": 0.04, "Y": 0.01, "Ti": 0.75}, "threshold_shift_V": 0.882, "largest_force_left_eV_per_angstrom": 0.119, "dopants": {"Ti": {"effective_coordination_number": 3.62, "oxygen_bond_angstrom": 1.839, "share_of_its_oxygens_on_Si": 0.14, "share_of_its_oxygens_on_Hf": 0.57}, "Y": {"effective_coordination_number": 5.66, "oxygen_bond_angstrom": 2.275, "share_of_its_oxygens_on_Si": 0.41, "share_of_its_oxygens_on_Hf": 0.62}}, "Si_O_Si_bridges": 42, "oxygens_on_one_Si": 13, "O_O_bonds": 0}, "structure_from_the_learned_potentials": {"cell_angstrom": [10.5, 10.5, 29.0], "elements": "O O O O O O Si O Si Si Si O O O O O Si Si Si O O O O O O Si Si Si O O O Si O O O O Si O O O O Si O O O O Si Si O O Si Si O O Si O O O O O Si Si Si Si O O O Si O O O Si O O Hf O O Hf Hf Hf O O O Hf O O O O Hf O O O Hf O O Hf O O O O Hf O Hf O O Hf O O O O O O Hf Hf Hf O Hf Hf O O O Hf Hf O Hf O O O Hf O Hf O O O O O O O O Hf Hf O O Hf Y O O Y O Y Y O O O O O Ti O O Ti O Y O O Y", "tags": "010001100100101110101101100111011110100001101111011100001100000110101010222211121121122122122121222111221222211122111111122211121211212121222211111111111111111111111", "positions_angstrom": [[2.609, 7.785, 8.227], [5.009, 5.251, 11.916], [5.663, 5.964, 8.444], [4.306, 8.141, 6.278], [8.296, 1.01, 6.115], [9.386, 8.448, 10.689], [9.106, 4.194, 11.474], [8.242, 5.737, 7.438], [5.286, 4.387, 8.377], [1.528, 4.454, 12.044], [10.488, 8.053, 6.392], [6.395, 3.799, 7.368], [7.099, 0.519, 12.17], [2.153, 3.563, 5.658], [5.499, 3.686, 9.808], [1.138, 9.772, 9.513], [3.624, 10.171, 14.273], [8.825, 5.439, 5.952], [1.267, 8.208, 9.052], [3.838, 4.085, 7.715], [5.154, 0.705, 10.461], [0.105, 7.841, 12.81], [0.274, 1.742, 5.948], [7.428, 4.58, 11.585], [1.608, 7.574, 18.668], [6.728, 1.001, 6.445], [0.624, 3.317, 6.192], [8.506, 5.624, 15.544], [7.524, 7.011, 9.764], [9.496, 0.616, 10.737], [6.477, 1.127, 8.073], [5.932, 0.062, 9.203], [1.184, 3.201, 15.269], [7.132, 9.626, 9.8], [5.581, 2.643, 12.201], [6.797, 8.0, 7.462], [0.577, 3.434, 9.386], [1.538, 8.068, 5.874], [9.853, 0.628, 8.143], [2.889, 5.972, 6.203], [6.051, 10.086, 6.021], [10.318, 7.244, 11.307], [1.023, 1.888, 9.639], [4.785, 4.361, 5.298], [2.493, 0.554, 15.066], [1.557, 4.289, 10.406], [5.553, 1.037, 12.007], [0.121, 0.545, 9.553], [9.567, 6.902, 5.654], [9.563, 3.659, 9.978], [8.655, 1.017, 12.066], [7.77, 8.374, 10.612], [9.976, 4.324, 5.623], [4.895, 9.647, 8.343], [7.15, 6.618, 8.256], [6.222, 2.207, 5.461], [0.002, 3.968, 12.539], [1.14, 7.286, 10.367], [7.487, 4.775, 5.189], [0.604, 3.731, 7.747], [3.409, 4.463, 6.181], [5.507, 8.925, 7.024], [6.265, 3.812, 5.747], [5.841, 4.019, 11.359], [10.001, 5.896, 16.056], [0.049, 7.833, 8.044], [9.536, 5.848, 11.34], [2.859, 7.511, 6.643], [1.772, 5.937, 12.621], [9.984, 9.557, 6.043], [8.644, 2.629, 12.272], [9.77, 0.587, 6.536], [9.01, 3.646, 21.797], [2.017, 8.896, 21.804], [7.26, 10.31, 22.282], [3.76, 1.25, 23.811], [0.444, 2.374, 19.26], [8.047, 0.709, 17.069], [1.949, 3.554, 19.654], [5.512, 2.397, 23.385], [8.964, 7.188, 19.135], [5.496, 7.382, 14.857], [3.765, 8.942, 23.762], [5.862, 8.688, 16.445], [4.186, 2.955, 15.684], [2.013, 6.175, 21.994], [7.263, 6.501, 23.806], [3.89, 7.932, 19.85], [7.261, 5.06, 22.281], [2.012, 3.647, 21.8], [5.671, 10.322, 17.87], [5.515, 3.644, 21.798], [3.761, 10.309, 22.285], [5.16, 5.344, 18.057], [9.011, 8.894, 21.8], [4.725, 5.868, 15.863], [0.263, 6.501, 23.808], [5.51, 0.923, 21.996], [7.262, 1.252, 23.807], [9.37, 9.812, 17.82], [7.364, 6.069, 18.564], [2.889, 5.62, 15.077], [9.011, 2.398, 23.382], [3.763, 3.692, 23.756], [3.655, 2.536, 19.002], [2.014, 7.646, 23.386], [2.012, 0.924, 21.996], [0.261, 1.252, 23.809], [3.764, 6.499, 23.807], [2.307, 10.367, 17.918], [7.026, 4.717, 20.071], [3.748, 4.935, 20.16], [0.262, 10.311, 22.285], [3.762, 5.06, 22.28], [9.052, 9.109, 19.621], [6.014, 2.968, 17.597], [5.262, 3.728, 19.37], [3.388, 6.451, 18.667], [8.179, 1.799, 18.76], [4.095, 7.445, 17.046], [4.688, 10.019, 15.516], [5.513, 7.647, 23.382], [2.012, 2.397, 23.384], [0.261, 8.942, 23.76], [1.642, 7.327, 14.073], [3.828, 10.388, 20.18], [7.316, 9.969, 20.179], [9.012, 0.921, 21.994], [2.178, 9.28, 19.608], [5.51, 8.895, 21.797], [5.471, 9.276, 19.667], [6.396, 7.898, 18.468], [5.513, 6.172, 21.992], [0.291, 4.815, 20.166], [7.259, 8.943, 23.757], [9.669, 1.27, 16.118], [7.262, 3.694, 23.758], [2.993, 8.723, 13.823], [0.259, 3.694, 23.755], [0.262, 5.062, 22.282], [9.012, 7.647, 23.385], [9.013, 6.174, 21.994], [2.089, 4.908, 18.14], [9.198, 3.24, 19.626], [0.141, 5.971, 18.104], [2.56, 3.486, 12.872], [9.376, 0.426, 13.404], [9.719, 2.624, 14.388], [4.478, 0.356, 13.036], [3.986, 1.145, 17.11], [8.92, 8.748, 14.035], [0.42, 8.508, 15.233], [5.826, 4.703, 14.688], [7.306, 8.2, 12.164], [7.608, 9.38, 15.845], [6.974, 1.621, 15.48], [2.726, 3.677, 14.686], [8.294, 6.525, 14.211], [7.29, 6.138, 16.572], [6.3, 3.205, 15.784], [8.218, 4.0, 15.349], [6.425, 6.362, 13.027], [8.86, 4.635, 18.261], [0.312, 9.898, 20.179], [0.757, 10.297, 16.392]]}, "structure_after_r2SCAN": {"cell_angstrom": [10.5, 10.5, 29.0], "elements": "O O O O O O Si O Si Si Si O O O O O Si Si Si O O O O O O Si Si Si O O O Si O O O O Si O O O O Si O O O O Si Si O O Si Si O O Si O O O O O Si Si Si Si O O O Si O O O Si O O Hf O O Hf Hf Hf O O O Hf O O O O Hf O O O Hf O O Hf O O O O Hf O Hf O O Hf O O O O O O Hf Hf Hf O Hf Hf O O O Hf Hf O Hf O O O Hf O Hf O O O O O O O O Hf Hf O O Hf Y O O Y O Y Y O O O O O Ti O O Ti O Y O O Y", "tags": "010001100100101110101101100111011110100001101111011100001100000110101010222211121121122122122121222111221222211122111111122211121211212121222211111111111111111111111", "positions_angstrom": [[2.609, 7.785, 8.227], [5.219, 5.268, 12.018], [5.663, 5.964, 8.444], [4.306, 8.141, 6.278], [8.296, 1.01, 6.115], [9.507, 8.421, 10.603], [9.243, 4.181, 11.418], [8.242, 5.737, 7.438], [5.286, 4.387, 8.377], [1.721, 4.468, 11.918], [10.488, 8.053, 6.392], [6.395, 3.799, 7.368], [7.28, 0.568, 12.139], [2.153, 3.563, 5.658], [5.466, 3.709, 9.827], [1.191, 9.766, 9.488], [3.914, 10.048, 14.223], [8.825, 5.439, 5.952], [1.278, 8.202, 9.033], [3.838, 4.085, 7.715], [5.268, 0.712, 10.452], [0.35, 7.92, 12.702], [0.274, 1.742, 5.948], [7.545, 4.513, 11.424], [2.294, 7.525, 18.444], [6.728, 1.001, 6.445], [0.624, 3.317, 6.192], [9.234, 5.758, 15.203], [7.539, 7.031, 9.77], [9.583, 0.636, 10.681], [6.477, 1.127, 8.073], [5.974, 0.045, 9.176], [1.626, 3.167, 15.149], [7.231, 9.652, 9.709], [5.703, 2.631, 12.209], [6.797, 8.0, 7.462], [0.686, 3.429, 9.348], [1.538, 8.068, 5.874], [9.853, 0.628, 8.143], [2.889, 5.972, 6.203], [6.051, 10.086, 6.021], [10.432, 7.233, 11.275], [1.124, 1.88, 9.591], [4.785, 4.361, 5.298], [2.913, 0.59, 14.987], [1.711, 4.309, 10.285], [5.72, 1.026, 11.975], [0.199, 0.554, 9.503], [9.567, 6.902, 5.654], [9.683, 3.677, 9.929], [8.816, 1.088, 12.019], [7.891, 8.433, 10.534], [9.976, 4.324, 5.623], [4.895, 9.647, 8.343], [7.15, 6.618, 8.256], [6.222, 2.207, 5.461], [0.214, 3.957, 12.403], [1.212, 7.214, 10.299], [7.487, 4.775, 5.189], [0.604, 3.731, 7.747], [3.409, 4.463, 6.181], [5.507, 8.925, 7.024], [6.265, 3.812, 5.747], [5.924, 4.011, 11.353], [10.856, 6.007, 15.479], [0.049, 7.833, 8.044], [9.573, 5.872, 11.383], [2.859, 7.511, 6.643], [1.891, 5.936, 12.538], [9.984, 9.557, 6.043], [8.807, 2.689, 12.25], [9.77, 0.587, 6.536], [9.725, 3.657, 21.521], [2.732, 8.908, 21.528], [7.976, 10.322, 22.007], [4.476, 1.262, 23.536], [1.109, 2.416, 18.983], [8.392, 0.881, 16.937], [2.636, 3.557, 19.379], [6.227, 2.409, 23.109], [9.695, 7.219, 18.848], [6.03, 7.377, 14.659], [4.481, 8.953, 23.487], [6.392, 8.667, 16.214], [4.714, 3.024, 15.468], [2.729, 6.186, 21.719], [7.978, 6.512, 23.531], [4.572, 7.941, 19.612], [7.977, 5.072, 22.005], [2.728, 3.658, 21.524], [6.268, 10.372, 17.637], [6.23, 3.655, 21.522], [4.477, 10.321, 22.01], [5.868, 5.25, 17.688], [9.727, 8.906, 21.525], [5.082, 5.872, 15.543], [0.979, 6.512, 23.533], [6.226, 0.934, 21.721], [7.978, 1.263, 23.531], [9.754, 9.966, 17.637], [8.092, 6.137, 18.273], [3.266, 5.538, 14.841], [9.726, 2.409, 23.106], [4.479, 3.704, 23.481], [4.348, 2.563, 18.727], [2.73, 7.657, 23.111], [2.728, 0.936, 21.72], [0.977, 1.264, 23.534], [4.479, 6.51, 23.532], [2.851, 10.364, 17.698], [7.765, 4.726, 19.767], [4.499, 4.914, 19.888], [0.978, 10.323, 22.009], [4.478, 5.072, 22.005], [9.726, 9.127, 19.371], [6.702, 2.752, 17.302], [6.012, 3.689, 19.043], [4.089, 6.423, 18.479], [8.712, 1.922, 18.685], [4.677, 7.384, 16.831], [5.077, 9.937, 15.391], [6.228, 7.658, 23.107], [2.728, 2.409, 23.109], [0.977, 8.954, 23.484], [1.71, 7.244, 14.06], [4.499, 10.399, 19.911], [7.988, 9.971, 19.927], [9.727, 0.933, 21.719], [2.854, 9.258, 19.344], [6.226, 8.906, 21.522], [6.144, 9.304, 19.41], [6.985, 7.88, 18.222], [6.228, 6.184, 21.716], [1.018, 4.867, 19.882], [7.975, 8.955, 23.481], [10.071, 1.419, 16.058], [7.978, 3.706, 23.483], [3.202, 8.611, 13.928], [0.975, 3.705, 23.48], [0.977, 5.073, 22.006], [9.728, 7.658, 23.11], [9.728, 6.185, 21.719], [2.788, 4.909, 17.858], [9.867, 3.323, 19.358], [0.856, 5.974, 17.749], [2.795, 3.495, 12.675], [9.658, 0.52, 13.286], [10.097, 2.624, 14.26], [4.699, 0.237, 12.959], [4.483, 1.139, 16.868], [9.206, 8.92, 13.884], [0.625, 8.692, 15.121], [6.437, 4.81, 14.555], [7.475, 8.342, 12.095], [8.029, 9.569, 15.659], [7.607, 1.758, 15.085], [3.128, 3.62, 14.471], [8.812, 6.627, 13.925], [8.295, 6.45, 16.366], [6.785, 3.239, 15.499], [8.84, 4.168, 15.159], [6.92, 6.346, 12.78], [9.595, 4.677, 17.926], [0.998, 9.9, 19.896], [1.136, 10.432, 16.271]]}, "run_times": ["melt and quench of 2 cells with the learned potential PET-MAD, 64 runs (165 atoms): 2,120 to 9,281 s each on 4 vCPUs (AMD EPYC, Intel Xeon).", "r²SCAN relaxation, 128 runs (165 atoms): 113 to 1,138 s each on 16 vCPUs (AMD EPYC, Intel Xeon).", "HSE06 single point, 4 runs (165 atoms): 720 to 931 s each on 16 vCPUs (Intel Xeon)."]}